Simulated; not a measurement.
{"formula": "YFePdGe2", "space_group": "I-4m2", "property": "magnetic ground state among collinear orders", "method": {"name": "r²SCAN", "program": "dft", "known_error": "On metals of V to Ni other than oxides and halides in our tests, it told rightly whether a magnet has a net moment or is an antiferromagnet in 82 of 96, made strong magnets' net moments 14% too large on average, and gave moments to 13 of 22 that have no magnetic order. Its competing phases and elements may have used any of our builds. Put on one zero, their energies agreed within 0.13 meV per atom in nine of ten, but about one magnetic run in fifty ended in another state."}, "notes": ["The moments are spins alone, and a site's is that within a sphere whose radius is about 0.4 of its atom's shortest bond.", "r²SCAN puts the magnetic metals Cr, Fe and Co too low in energy beside many of their compounds, so one that has been made can seem unstable, most of all where that element is among its competing phases.", "Plain r²SCAN's moments in the antiferromagnetic metals that we tested were about right where the measured ones are large, but 1 to 2 μB too high where those are about 2 μB or less. Plain r²SCAN also gives moments, small or large, to many metals that have no magnetic order."], "caution": "Some of these results are doubtful; see the notes after them.", "structure": {"cell": {"a": 4.116, "c": 10.39}, "sites": [["Y", "2a", 0, 0, 0], ["Fe", "2c", 0, 0.5, 0.25], ["Pd", "2d", 0, 0.5, 0.75], ["Ge", "4e", 0, 0, 0.3814]], "relaxed_in": "r²SCAN", "starting_structure": "a calculated one from the Open Quantum Materials Database"}, "values": {"magnetic_order": "antiferromagnetic", "kind_of_order_is_decided_in_this_method": true, "net_moment_μB_per_formula_unit": 0.0, "site_moments_μB": {"Fe": [2.81, -2.81]}, "list_of_orders": [{"order": "the ground state's order (spins opposed in all of the Fe–Fe pairs at 4.11 Å and half at 5.96 Å)", "energy_meV_per_magnetic_atom": -65}, {"order": "spins opposed in none of the Fe–Fe pairs at 4.11 Å and all at 5.96 Å", "energy_meV_per_magnetic_atom": -29}, {"order": "parallel spins", "energy_meV_per_magnetic_atom": 0}, {"order": "spins opposed in half of the Fe–Fe pairs at 4.11 Å and half at 5.96 Å", "energy_meV_per_magnetic_atom": 12.9}]}, "ground_state": {"method": "r²SCAN", "program": "dft", "energy_above_hull_meV_per_atom": 36}, "notes_on_the_results": {"notes": ["By their coarse meshes of k-points, the list's energies can be several meV off.", "Spins are opposed in all of the Fe–Fe pairs at 4.12 Å and in none at 5.82 Å. The spins form alternating (110) layers, 2.9 Å apart.", "This is the lowest state found from five collinear starts. The list's distances and energies, per Fe, are from rougher runs with fewer k-points, on the structure relaxed from parallel spins. With the two compared states relaxed and with the full k-points, this state lies 70 meV per Fe below parallel spins. The list leaves out the state without moments, which lies at +618.", "In its magnetic order, a distortion strains the crystal by up to 0.4%, which is averaged out in the structure that is given."]}}